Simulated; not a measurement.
{"series": "dissociative adsorption, as the site changes (reaction: B(C₂H₅)₃(g) → B(C₂H₅)₂* + C₂H₅*; crystal: AlN; face: (10-10); cover of the other sites: none)", "what_changes": "the site", "about": "These values are gathered from the members' own records, and the series may have further members that aren't given here. A pair of members is compared in the methods that have both. The methods disagree on it if two put it in opposite orders, each by more than any stated margin, and it's otherwise too close to tell if one is within that margin. Signs are counted likewise. A percentage is null where the mean size is within the margin. Agreement between methods doesn't show that they're right.", "quantities": [{"quantity": "the barrier from the lowest earlier minimum on the surface to the saddle, in eV", "methods_and_checks": ["Plane-wave PAW DFT on slabs in VASP 6.6.1, with no zero-point terms. A learned potential proposed the structures, r²SCAN+rVV10 converged them, and any other method is a single point on those. This sort of step missed our check against measurements. Against 3 measured activation energies of hydrides' and HCl's sticking on Si(001) and Ge(001), with zero-point terms added and the lowest of our mechanisms for each, r²SCAN+rVV10 was off by 0.33 eV on average (98% of their mean size), and too low in each. On the same structures the error was 0.26 eV (77%) in HSE06-D3(BJ), 0.21 eV (62%) in rev-vdW-DF2, 0.19 eV (57%) in RPBE. An apparent activation energy of sticking is only a rough measure of the saddle's energy from the gas. These checks, and any counts of repeated searches, are from calculations in our DFT code, another code. On our DFT code's structures for 81 cases, VASP's barriers and energies differed from that code's by a mean 0.016 eV in r²SCAN+rVV10 (1.4% of their mean size), by 0.009 eV or less in HSE06-D3(BJ) and RPBE (under 1%), and by 0.031 eV in rev-vdW-DF2 (3%). In the 38 quickest of 64 cases that were repeated whole, r²SCAN+rVV10's values differed by a median 0.013 eV (1%). But three of those searches ended with another path or site, and had values up to fourfold, or 1.5 eV, apart. RPBE has no dispersion term, so can put a state that dispersion binds, as it does a large adsorbed molecule, far too high. The methods' agreement is therefore also counted without it."], "members": [{"member": "at two bonded surface atoms (bare Al and bare N)", "r²SCAN+rVV10": 0.0, "HSE06-D3(BJ)": 0.02, "rev-vdW-DF2": 0.01, "RPBE": 0.0}, {"member": "at two top atoms that face each other across a trough (bare Al and bare N)", "r²SCAN+rVV10": 0.3, "HSE06-D3(BJ)": 0.35, "rev-vdW-DF2": 0.3, "RPBE": 0.27}], "agreement": {"margin": 0.03, "all methods but RPBE": {"on_each_member's_sign": {"agree": 1, "disagree": 0, "too_close_to_tell": 1}, "on_each_pair's_order": {"agree": 1, "disagree": 0}}, "all methods": {"on_each_member's_sign": {"agree": 1, "disagree": 0, "too_close_to_tell": 1}, "on_each_pair's_order": {"agree": 1, "disagree": 0}}, "HSE06-D3(BJ) against r²SCAN+rVV10": {"on_each_member's_sign": {"agree": 1, "disagree": 0, "too_close_to_tell": 1}, "on_each_pair's_order": {"agree": 1, "disagree": 0}, "mean_difference": 0.035, "mean_absolute_difference_as_percent_of_the_mean_size": 23.3, "mean_absolute_difference_in_changes_between_members_as_percent_of_their_mean_size": 10.0}, "rev-vdW-DF2 against r²SCAN+rVV10": {"on_each_member's_sign": {"agree": 1, "disagree": 0, "too_close_to_tell": 1}, "on_each_pair's_order": {"agree": 1, "disagree": 0}, "mean_difference": 0.005, "mean_absolute_difference_as_percent_of_the_mean_size": 3.3, "mean_absolute_difference_in_changes_between_members_as_percent_of_their_mean_size": 3.3}, "RPBE against r²SCAN+rVV10": {"on_each_member's_sign": {"agree": 1, "disagree": 0, "too_close_to_tell": 1}, "on_each_pair's_order": {"agree": 1, "disagree": 0}, "mean_difference": -0.015, "mean_absolute_difference_as_percent_of_the_mean_size": 10.0, "mean_absolute_difference_in_changes_between_members_as_percent_of_their_mean_size": 10.0}}}, {"quantity": "the largest rise on the whole way from the reactants to the products, any desorption included, in eV", "methods_and_checks": ["Plane-wave PAW DFT on slabs in VASP 6.6.1, with no zero-point terms. A learned potential proposed the structures, r²SCAN+rVV10 converged them, and any other method is a single point on those. This sort of step missed our check against measurements. Against 3 measured activation energies of hydrides' and HCl's sticking on Si(001) and Ge(001), with zero-point terms added and the lowest of our mechanisms for each, r²SCAN+rVV10 was off by 0.33 eV on average (98% of their mean size), and too low in each. On the same structures the error was 0.26 eV (77%) in HSE06-D3(BJ), 0.21 eV (62%) in rev-vdW-DF2, 0.19 eV (57%) in RPBE. An apparent activation energy of sticking is only a rough measure of the saddle's energy from the gas. These checks, and any counts of repeated searches, are from calculations in our DFT code, another code. On our DFT code's structures for 81 cases, VASP's barriers and energies differed from that code's by a mean 0.016 eV in r²SCAN+rVV10 (1.4% of their mean size), by 0.009 eV or less in HSE06-D3(BJ) and RPBE (under 1%), and by 0.031 eV in rev-vdW-DF2 (3%). In the 38 quickest of 64 cases that were repeated whole, r²SCAN+rVV10's values differed by a median 0.013 eV (1%). But three of those searches ended with another path or site, and had values up to fourfold, or 1.5 eV, apart. RPBE has no dispersion term, so can put a state that dispersion binds, as it does a large adsorbed molecule, far too high. The methods' agreement is therefore also counted without it."], "members": [{"member": "at two bonded surface atoms (bare Al and bare N)", "r²SCAN+rVV10": 0.0, "HSE06-D3(BJ)": 0.02, "rev-vdW-DF2": 0.01, "RPBE": 0.0}, {"member": "at two top atoms that face each other across a trough (bare Al and bare N)", "r²SCAN+rVV10": 0.3, "HSE06-D3(BJ)": 0.35, "rev-vdW-DF2": 0.3, "RPBE": 0.41}], "agreement": {"margin": 0.03, "all methods but RPBE": {"on_each_member's_sign": {"agree": 1, "disagree": 0, "too_close_to_tell": 1}, "on_each_pair's_order": {"agree": 1, "disagree": 0}}, "all methods": {"on_each_member's_sign": {"agree": 1, "disagree": 0, "too_close_to_tell": 1}, "on_each_pair's_order": {"agree": 1, "disagree": 0}}, "HSE06-D3(BJ) against r²SCAN+rVV10": {"on_each_member's_sign": {"agree": 1, "disagree": 0, "too_close_to_tell": 1}, "on_each_pair's_order": {"agree": 1, "disagree": 0}, "mean_difference": 0.035, "mean_absolute_difference_as_percent_of_the_mean_size": 23.3, "mean_absolute_difference_in_changes_between_members_as_percent_of_their_mean_size": 10.0}, "rev-vdW-DF2 against r²SCAN+rVV10": {"on_each_member's_sign": {"agree": 1, "disagree": 0, "too_close_to_tell": 1}, "on_each_pair's_order": {"agree": 1, "disagree": 0}, "mean_difference": 0.005, "mean_absolute_difference_as_percent_of_the_mean_size": 3.3, "mean_absolute_difference_in_changes_between_members_as_percent_of_their_mean_size": 3.3}, "RPBE against r²SCAN+rVV10": {"on_each_member's_sign": {"agree": 1, "disagree": 0, "too_close_to_tell": 1}, "on_each_pair's_order": {"agree": 1, "disagree": 0}, "mean_difference": 0.055, "mean_absolute_difference_as_percent_of_the_mean_size": 36.7, "mean_absolute_difference_in_changes_between_members_as_percent_of_their_mean_size": 36.7}}}, {"quantity": "the saddle's energy from the gas, in eV", "methods_and_checks": ["Plane-wave PAW DFT on slabs in VASP 6.6.1, with no zero-point terms. A learned potential proposed the structures, r²SCAN+rVV10 converged them, and any other method is a single point on those. This sort of step missed our check against measurements. Against 3 measured activation energies of hydrides' and HCl's sticking on Si(001) and Ge(001), with zero-point terms added and the lowest of our mechanisms for each, r²SCAN+rVV10 was off by 0.33 eV on average (98% of their mean size), and too low in each. On the same structures the error was 0.26 eV (77%) in HSE06-D3(BJ), 0.21 eV (62%) in rev-vdW-DF2, 0.19 eV (57%) in RPBE. An apparent activation energy of sticking is only a rough measure of the saddle's energy from the gas. These checks, and any counts of repeated searches, are from calculations in our DFT code, another code. On our DFT code's structures for 81 cases, VASP's barriers and energies differed from that code's by a mean 0.016 eV in r²SCAN+rVV10 (1.4% of their mean size), by 0.009 eV or less in HSE06-D3(BJ) and RPBE (under 1%), and by 0.031 eV in rev-vdW-DF2 (3%). In the 38 quickest of 64 cases that were repeated whole, r²SCAN+rVV10's values differed by a median 0.013 eV (1%). But three of those searches ended with another path or site, and had values up to fourfold, or 1.5 eV, apart. RPBE has no dispersion term, so can put a state that dispersion binds, as it does a large adsorbed molecule, far too high. The methods' agreement is therefore also counted without it."], "members": [{"member": "at two bonded surface atoms (bare Al and bare N)", "r²SCAN+rVV10": -2.09, "HSE06-D3(BJ)": -2.36, "rev-vdW-DF2": -1.91, "RPBE": -0.16}, {"member": "at two top atoms that face each other across a trough (bare Al and bare N)", "r²SCAN+rVV10": -1.67, "HSE06-D3(BJ)": -1.92, "rev-vdW-DF2": -1.5, "RPBE": 0.41}], "agreement": {"margin": 0.03, "all methods but RPBE": {"on_each_member's_sign": {"agree": 2, "disagree": 0}, "on_each_pair's_order": {"agree": 1, "disagree": 0}}, "all methods": {"on_each_member's_sign": {"agree": 1, "disagree": 1}, "on_each_pair's_order": {"agree": 1, "disagree": 0}}, "HSE06-D3(BJ) against r²SCAN+rVV10": {"on_each_member's_sign": {"agree": 2, "disagree": 0}, "on_each_pair's_order": {"agree": 1, "disagree": 0}, "mean_difference": -0.26, "mean_absolute_difference_as_percent_of_the_mean_size": 13.8, "mean_absolute_difference_in_changes_between_members_as_percent_of_their_mean_size": 4.8}, "rev-vdW-DF2 against r²SCAN+rVV10": {"on_each_member's_sign": {"agree": 2, "disagree": 0}, "on_each_pair's_order": {"agree": 1, "disagree": 0}, "mean_difference": 0.175, "mean_absolute_difference_as_percent_of_the_mean_size": 9.3, "mean_absolute_difference_in_changes_between_members_as_percent_of_their_mean_size": 2.4}, "RPBE against r²SCAN+rVV10": {"on_each_member's_sign": {"agree": 1, "disagree": 1}, "on_each_pair's_order": {"agree": 1, "disagree": 0}, "mean_difference": 2.0, "mean_absolute_difference_as_percent_of_the_mean_size": 106.6, "mean_absolute_difference_in_changes_between_members_as_percent_of_their_mean_size": 35.7}}}, {"quantity": "the adsorption energy, in eV", "methods_and_checks": ["Plane-wave PAW DFT on slabs in VASP 6.6.1, with no zero-point terms. A learned potential proposed the structures, r²SCAN+rVV10 converged them, and any other method is a single point on those. This sort of step missed our check against measurements. Against 3 measured activation energies of hydrides' and HCl's sticking on Si(001) and Ge(001), with zero-point terms added and the lowest of our mechanisms for each, r²SCAN+rVV10 was off by 0.33 eV on average (98% of their mean size), and too low in each. On the same structures the error was 0.26 eV (77%) in HSE06-D3(BJ), 0.21 eV (62%) in rev-vdW-DF2, 0.19 eV (57%) in RPBE. An apparent activation energy of sticking is only a rough measure of the saddle's energy from the gas. These checks, and any counts of repeated searches, are from calculations in our DFT code, another code. On our DFT code's structures for 81 cases, VASP's barriers and energies differed from that code's by a mean 0.016 eV in r²SCAN+rVV10 (1.4% of their mean size), by 0.009 eV or less in HSE06-D3(BJ) and RPBE (under 1%), and by 0.031 eV in rev-vdW-DF2 (3%). In the 38 quickest of 64 cases that were repeated whole, r²SCAN+rVV10's values differed by a median 0.013 eV (1%). But three of those searches ended with another path or site, and had values up to fourfold, or 1.5 eV, apart. RPBE has no dispersion term, so can put a state that dispersion binds, as it does a large adsorbed molecule, far too high. The methods' agreement is therefore also counted without it."], "members": [{"member": "at two bonded surface atoms (bare Al and bare N)", "r²SCAN+rVV10": -2.1, "HSE06-D3(BJ)": -2.38, "rev-vdW-DF2": -1.91, "RPBE": -0.15}, {"member": "at two top atoms that face each other across a trough (bare Al and bare N)", "r²SCAN+rVV10": -1.97, "HSE06-D3(BJ)": -2.27, "rev-vdW-DF2": -1.8, "RPBE": 0.13}], "agreement": {"margin": 0.03, "all methods but RPBE": {"on_each_member's_sign": {"agree": 2, "disagree": 0}, "on_each_pair's_order": {"agree": 1, "disagree": 0}}, "all methods": {"on_each_member's_sign": {"agree": 1, "disagree": 1}, "on_each_pair's_order": {"agree": 1, "disagree": 0}}, "HSE06-D3(BJ) against r²SCAN+rVV10": {"on_each_member's_sign": {"agree": 2, "disagree": 0}, "on_each_pair's_order": {"agree": 1, "disagree": 0}, "mean_difference": -0.29, "mean_absolute_difference_as_percent_of_the_mean_size": 14.3, "mean_absolute_difference_in_changes_between_members_as_percent_of_their_mean_size": 15.4}, "rev-vdW-DF2 against r²SCAN+rVV10": {"on_each_member's_sign": {"agree": 2, "disagree": 0}, "on_each_pair's_order": {"agree": 1, "disagree": 0}, "mean_difference": 0.18, "mean_absolute_difference_as_percent_of_the_mean_size": 8.8, "mean_absolute_difference_in_changes_between_members_as_percent_of_their_mean_size": 15.4}, "RPBE against r²SCAN+rVV10": {"on_each_member's_sign": {"agree": 1, "disagree": 1}, "on_each_pair's_order": {"agree": 1, "disagree": 0}, "mean_difference": 2.03, "mean_absolute_difference_as_percent_of_the_mean_size": 99.5, "mean_absolute_difference_in_changes_between_members_as_percent_of_their_mean_size": 115.4}}}, {"quantity": "the reaction energy, in eV", "methods_and_checks": ["Plane-wave PAW DFT on slabs in VASP 6.6.1, with no zero-point terms. A learned potential proposed the structures, r²SCAN+rVV10 converged them, and any other method is a single point on those. This sort of step missed our check against measurements. Against 3 measured activation energies of hydrides' and HCl's sticking on Si(001) and Ge(001), with zero-point terms added and the lowest of our mechanisms for each, r²SCAN+rVV10 was off by 0.33 eV on average (98% of their mean size), and too low in each. On the same structures the error was 0.26 eV (77%) in HSE06-D3(BJ), 0.21 eV (62%) in rev-vdW-DF2, 0.19 eV (57%) in RPBE. An apparent activation energy of sticking is only a rough measure of the saddle's energy from the gas. These checks, and any counts of repeated searches, are from calculations in our DFT code, another code. On our DFT code's structures for 81 cases, VASP's barriers and energies differed from that code's by a mean 0.016 eV in r²SCAN+rVV10 (1.4% of their mean size), by 0.009 eV or less in HSE06-D3(BJ) and RPBE (under 1%), and by 0.031 eV in rev-vdW-DF2 (3%). In the 38 quickest of 64 cases that were repeated whole, r²SCAN+rVV10's values differed by a median 0.013 eV (1%). But three of those searches ended with another path or site, and had values up to fourfold, or 1.5 eV, apart. RPBE has no dispersion term, so can put a state that dispersion binds, as it does a large adsorbed molecule, far too high. The methods' agreement is therefore also counted without it."], "members": [{"member": "at two bonded surface atoms (bare Al and bare N)", "r²SCAN+rVV10": -2.63, "HSE06-D3(BJ)": -2.9, "rev-vdW-DF2": -2.47, "RPBE": -0.84}, {"member": "at two top atoms that face each other across a trough (bare Al and bare N)", "r²SCAN+rVV10": -1.93, "HSE06-D3(BJ)": -2.18, "rev-vdW-DF2": -1.73, "RPBE": 0.05}], "agreement": {"margin": 0.03, "all methods but RPBE": {"on_each_member's_sign": {"agree": 2, "disagree": 0}, "on_each_pair's_order": {"agree": 1, "disagree": 0}}, "all methods": {"on_each_member's_sign": {"agree": 1, "disagree": 1}, "on_each_pair's_order": {"agree": 1, "disagree": 0}}, "HSE06-D3(BJ) against r²SCAN+rVV10": {"on_each_member's_sign": {"agree": 2, "disagree": 0}, "on_each_pair's_order": {"agree": 1, "disagree": 0}, "mean_difference": -0.26, "mean_absolute_difference_as_percent_of_the_mean_size": 11.4, "mean_absolute_difference_in_changes_between_members_as_percent_of_their_mean_size": 2.9}, "rev-vdW-DF2 against r²SCAN+rVV10": {"on_each_member's_sign": {"agree": 2, "disagree": 0}, "on_each_pair's_order": {"agree": 1, "disagree": 0}, "mean_difference": 0.18, "mean_absolute_difference_as_percent_of_the_mean_size": 7.9, "mean_absolute_difference_in_changes_between_members_as_percent_of_their_mean_size": 5.7}, "RPBE against r²SCAN+rVV10": {"on_each_member's_sign": {"agree": 1, "disagree": 1}, "on_each_pair's_order": {"agree": 1, "disagree": 0}, "mean_difference": 1.89, "mean_absolute_difference_as_percent_of_the_mean_size": 82.7, "mean_absolute_difference_in_changes_between_members_as_percent_of_their_mean_size": 27.1}}}]}